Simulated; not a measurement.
{"reaction": "SiH3(NEtMe) → SiH2(NEtMe) + H", "what": "Loss of H from (ethylmethylamino)silane as a radical, in the gas", "ligands": {"NEtMe": "ethylmethylamido"}, "about": "Each species is calculated as one uncharged molecule in vacuum, in its lowest form found, whatever its form in a real solid, liquid or vapour. Molecules are chosen to fill series, and some have never been made.", "series": ["Loss of H from MH3(NEtMe) as a radical, in the gas", "Loss of X from Si(NEtMe)X3 as a radical, in the gas", "Loss of H from SiH3Z as a radical, in the gas"], "method": {"program": "The DFT code, in Gaussian basis sets, with all electrons and scalar relativity (X2C).", "structures": "Shapes, conformers and spins were searched with the learned potential OrbMol-v2. The lowest few of each spin were then relaxed in PBE0-D3(BJ), which also gave the harmonic vibrations. That used x2c-TZVPPall on C and H, and the energies' basis on other atoms.", "energies": "Single points on those structures, each with a search for lower electronic states, in x2c-TZVPPall (quadruple zeta from K on) with added diffuse functions, and with no counterpoise correction. Open shells are unrestricted, and so is a singlet where that lowers it. Each species has the spin that is lowest in ωB97M-V, which is the main method. ωB97M(2) is a double hybrid.", "CCSD(T)": "On restricted Hartree–Fock orbitals, in x2c-TZVPPall, plus MP2's change on going to x2c-QZVPPall with added diffuse functions. Hf to Hg instead have cc-pwCVTZ-PP and cc-pwCVQZ-PP, with core potentials. The valence is correlated, with any shells just under it, and the rest is frozen. It isn't extrapolated to a complete basis.", "thermal_terms": "An ideal gas at 1 bar, of rigid rotors with PBE0-D3(BJ)'s unscaled harmonic vibrations. The entropy of modes under about 100 cm⁻¹ is damped by Grimme's formula. Only one conformer counts, so entropies and free energies of floppy molecules are rough. All the methods share these terms, and the spin–orbit shift.", "charges_and_bond_orders": "Intrinsic charges and spin populations come from the DFT code's own form of intrinsic atomic orbitals, and bond orders are Wiberg–Mayer indices in similar orbitals.", "spin_orbit_coupling": "Only degenerate radicals' first-order lowering is counted, from their PBE0 orbitals, or for a free atom from the DFT code's built-in PBE atom."}, "check_against_measurements": "On 36 measured main-group bond enthalpies (nearly all to H, halogens or alkyls, and none of them to Ga or In), ωB97M-V is off by a mean of 10 kJ/mol (3.1%), and passes the marks that were set beforehand. Its changes between like molecules are 18% off, and 40 of the 40 clear ones have the right sign. The other methods' mean errors are PBE0-D3(BJ) 4.7% on 39, r²SCAN-D4 5.4% on 39, ωB97M(2) 3.3%, CCSD(T) 3.3% on 38. Cases that the two ωB97M functionals were probably fitted to don't count for those.", "check_of_the_search": "Of 139 random reactions that were searched again, with 2.5 times the effort and other random starts, 0 of 263 species and 2 of 32 saddles came out over 4 kJ/mol lower. The largest fall in a barrier was 41 kJ/mol (13%). The reaction enthalpies moved by a mean of 0.1 kJ/mol (0.04%). That leaves out 1 whose repeat hadn't ended.", "products_less_reactants": {"enthalpy_at_298_K_kJ_per_mol": {"ωB97M-V": 374.4, "PBE0-D3(BJ)": 350.9, "r²SCAN-D4": 351.0, "ωB97M(2)": 374.1, "CCSD(T)": 372.8}, "agreement": "The 5 values agree on its sign. They span 24 kJ/mol, or 6% of ωB97M-V's.", "its_parts_kJ_per_mol": {"ωB97M-V electronic energy": 393.4, "spin–orbit shift": 0.0, "PBE0-D3(BJ) zero-point energy": -24.6, "heating to 298 K": 5.6}, "PBE0-D3(BJ)_entropy_at_298_K_J_per_mol_K": 115, "ωB97M-V_Gibbs_energy_at_1_bar_kJ_per_mol": {"298 K": 340, "500 K": 316, "700 K": 290}, "D3(BJ)_dispersion's_part_of_PBE0's_value_kJ_per_mol": 0.7}, "the_broken_bond_in_PBE0-D3(BJ)": {"ligand": "H", "distances_Å": {"Si–H": 1.496}, "bond_order": 0.89, "relaxed_force_constant_N_per_m": 265, "ligand's_intrinsic_charge_e": -0.17, "ligand's_Bader_charge_e": -0.69, "electronic_energy_to_part_the_unrelaxed_fragments_kJ_per_mol": 370, "their_relaxation_afterwards_kJ_per_mol": {"the rest": -1, "the ligand": 0}}, "ceilings_on_the_rate": {"method": "A rough ceiling, as no path was searched: the equilibrium constant, times the rate at which the two products would rejoin if every collision of hard spheres 5 Å across did so, and at most kT/h. A barrier to rejoining, a change of spin or the need to line up makes the real rate lower, perhaps by powers of ten. It's the forward rate alone, in the high-pressure limit, so a small molecule at a reactor's pressure can be far slower, and a surface far faster. The rates aren't checked against measurements, and an error of 10 kJ/mol changes one 8-fold at 300 °C. The methods share their entropies, whose error can be tenfold too, and isn't in the spread.", "200 °C": {"log10_of_the_rate_per_s": {"ωB97M-V": -24.6, "PBE0-D3(BJ)": -22.0, "r²SCAN-D4": -22.0, "ωB97M(2)": -24.6, "CCSD(T)": -24.4}, "spread_across_methods_in_powers_of_ten": 2.6, "in_ωB97M-V": {"set_by": "the products' parting", "ΔH_kJ_per_mol": 377, "log10_of_the_prefactor_of_exp(−ΔH/RT)_per_s": 17.0}}, "300 °C": {"log10_of_the_rate_per_s": {"ωB97M-V": -17.4, "PBE0-D3(BJ)": -15.2, "r²SCAN-D4": -15.2, "ωB97M(2)": -17.4, "CCSD(T)": -17.2}, "spread_across_methods_in_powers_of_ten": 2.1, "in_ωB97M-V": {"set_by": "the products' parting", "ΔH_kJ_per_mol": 378, "log10_of_the_prefactor_of_exp(−ΔH/RT)_per_s": 17.1}}, "400 °C": {"log10_of_the_rate_per_s": {"ωB97M-V": -12.3, "PBE0-D3(BJ)": -10.5, "r²SCAN-D4": -10.5, "ωB97M(2)": -12.3, "CCSD(T)": -12.2}, "spread_across_methods_in_powers_of_ten": 1.8, "in_ωB97M-V": {"set_by": "the products' parting", "ΔH_kJ_per_mol": 379, "log10_of_the_prefactor_of_exp(−ΔH/RT)_per_s": 17.1}}}, "species": [{"species": "SiH3(NEtMe)", "name": "(ethylmethylamino)silane", "formula": "C3H11NSi", "spin": "singlet", "starts_relaxed": {"by the learned potential": 24, "by DFT, until clearly higher": 3}, "in_PBE0-D3(BJ)": {"bonds_to_the_centre": [{"ligand": "H", "count": 1, "distances_Å": {"Si–H": 1.496}, "bond_order": 0.89, "relaxed_force_constant_N_per_m": 265, "ligand's_intrinsic_charge_e": -0.17}, {"ligand": "H", "count": 2, "distances_Å": {"Si–H": 1.486}, "bond_order": 0.94, "relaxed_force_constant_N_per_m": 279, "ligand's_intrinsic_charge_e": -0.14}, {"ligand": "NEtMe", "count": 1, "distances_Å": {"Si–N": 1.716}, "bond_order": 0.89, "relaxed_force_constant_N_per_m": 422, "ligand's_intrinsic_charge_e": -0.33}], "angles_degrees": {"H–Si–H": [107, 111], "H–Si–N": [108, 116]}, "centre's_charge_e": {"intrinsic": 0.78, "Bader": 2.82}, "dipole_moment_D": 1.12, "highest_filled_level_eV": -6.36, "orbital_gap_eV": 6.15, "zero_point_energy_kJ_per_mol": 356.1, "entropy_at_298_K_J_per_mol_K": 361, "strongest_harmonic_infrared_bands_[cm⁻¹,km/mol]": [[971, 323], [1238, 87], [2152, 170], [2215, 217], [2993, 72]], "atoms_Å": "Si 0.000 0.000 0.000; H 0.725 -1.274 -0.298; H -0.505 0.523 -1.296; H 0.982 0.931 0.613; C -0.967 -1.571 3.093; C -1.137 -0.176 2.508; N -1.332 -0.135 1.073; C -2.602 -0.643 0.613; H -1.845 -2.192 2.906; H -0.100 -2.073 2.658; H -0.823 -1.519 4.174; H -0.257 0.428 2.749; H -1.992 0.319 2.987; H -2.718 -1.727 0.747; H -3.422 -0.153 1.150; H -2.729 -0.429 -0.450"}}, {"species": "SiH2(NEtMe)", "name": "(ethylmethylamido)dihydridosilicon", "formula": "C3H10NSi", "spin": "doublet", "⟨S²⟩_in_ωB97M-V": 0.753, "starts_relaxed": {"by the learned potential": 32, "by DFT, until clearly higher": 2}, "in_PBE0-D3(BJ)": {"bonds_to_the_centre": [{"ligand": "H", "count": 2, "distances_Å": {"Si–H": 1.495}, "bond_order": 0.95, "relaxed_force_constant_N_per_m": 263, "ligand's_intrinsic_charge_e": -0.12}, {"ligand": "NEtMe", "count": 1, "distances_Å": {"Si–N": 1.723}, "bond_order": 1.05, "relaxed_force_constant_N_per_m": 411, "ligand's_intrinsic_charge_e": -0.25}], "angles_degrees": {"H–Si–H": [111], "H–Si–N": [107]}, "centre's_charge_e": {"intrinsic": 0.49, "Bader": 2.04}, "centre's_intrinsic_spin_population": 0.74, "dipole_moment_D": 1.74, "highest_filled_level_eV": -5.05, "orbital_gap_eV": 3.32, "zero_point_energy_kJ_per_mol": 331.6, "entropy_at_298_K_J_per_mol_K": 362, "strongest_harmonic_infrared_bands_[cm⁻¹,km/mol]": [[883, 68], [1052, 77], [2129, 102], [2165, 160], [3006, 127]], "atoms_Å": "Si 0.000 0.000 0.000; H 1.091 -0.693 0.752; H 0.249 -0.059 -1.473; C -0.892 2.365 2.644; C 0.344 2.060 1.814; N 0.073 1.662 0.448; C -0.469 2.696 -0.400; H -1.546 1.492 2.695; H -1.465 3.194 2.226; H -0.608 2.640 3.662; H 0.917 1.261 2.292; H 0.999 2.942 1.791; H 0.188 3.574 -0.387; H -0.532 2.341 -1.429; H -1.470 3.022 -0.097"}}, {"species": "H", "name": "hydrogen atom", "formula": "H", "smiles": "[H]", "spin": "doublet", "⟨S²⟩_in_ωB97M-V": 0.75}], "run_times": ["search over shapes, conformers and spins, with the learned potential OrbMol-v2, 2 runs (15 to 16 atoms): 33 to 43 s each on 4 vCPUs (AMD EPYC).", "PBE0-D3(BJ) relaxations and vibrations, in the DFT code, 3 runs (1 to 16 atoms): 4 to 154 s each on 4 vCPUs (AMD EPYC, Intel Xeon).", "single points in four functionals, with PBE0's charges and bond orders, in the DFT code, 3 runs (1 to 16 atoms): 7 to 102 s each on 4 vCPUs (AMD EPYC, Intel Xeon).", "CCSD(T) in a triple-zeta basis, and MP2 in a quadruple-zeta one, in the DFT code, 2 runs (15 to 16 atoms): 63 to 203 s each on 16 vCPUs (AMD EPYC).", "CCSD(T) in a triple-zeta basis, and MP2 in a quadruple-zeta one, in the DFT code (1 atoms): 2 s on 4 vCPUs (AMD EPYC).", "PBE0-D3(BJ) single points of the two unrelaxed fragments, in the DFT code (15 atoms): 7 s on 4 vCPUs (AMD EPYC)."]}